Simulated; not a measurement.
{"formula": "Ba3SrRu2O9", "space_group": "P-3m1", "property": "orbital make-up of the electronic states", "method": {"name": "r²SCAN, with Löwdin's projections of the states", "program": "our DFT code", "known_error": "In our tests on 61 crystals, our DFT code and VASP agreed within 0.05 eV on a centre and 1 point on a share nine times in ten, but another choice of orbitals often changes a share by 10 to 60% of itself, and typically moves a centre by 0.1 eV, or by 0.3 for an early metal's d and 0.7 for a metal's p."}, "notes": ["Our DFT code projects the states on free atoms' orbitals, made orthogonal by Löwdin's method, and our own script averages over energy, so counts and shares are approximate.", "A shell's centre is the mean energy of the middle 80% of its filled states, over all its element's atoms, and its marks are the means around their 10% and 90% points. Its count includes its share of the bonds, so a formally empty shell has one too.", "What a shell has below the lowest energy that is counted, as in the 2s bands of N, O and F, is left out, so its count can be short.", "Energies are from the valence-band top, and states are counted down to −12 eV, or −17 for Ba 5p. A shell may have gaps between its marks, so its centre is a mean and needn't be a level. Weight in a distant band can pull a mark far out, and the centre too.", "The shares of the highest filled and the lowest empty state are means over any states that are degenerate with them. Those within 0.3 eV can differ, since a flatter band nearby can outweigh that state.", "The rest of the states lies in shells that aren't named, such as most elements' outer s, or in no orbital, as between the atoms. Most metals' empty p shells aren't projected on, so their neighbours' counts and shares take in part of that weight.", "The empty d shells of Ba and Sr are projected on for the shares, and not for the counts.", "The d shells of Ba and Sr are wide enough to take in part of the neighbours' states, so their weight in the filled states can be too high.", "These states are calculated without spin–orbit coupling, which would split Ba 5p.", "The remaining notes are on the crystal's structure and ground state.", "r²SCAN can choose the wrong magnetic order, or give one to a crystal that really has none."], "caution": "The crystal's structure or ground state is in some doubt; see the notes after the results.", "values": {"filled_shells": {"Ba 5p": {"electrons_per_atom": 5.9, "centre_eV": -11.44, "lower_mark_eV": -11.8, "upper_mark_eV": -10.6}, "Ru 4d": {"electrons_per_atom": 5.6, "centre_eV": -4.19, "lower_mark_eV": -6.0, "upper_mark_eV": -0.3}, "O 2p": {"electrons_per_atom": 5.1, "centre_eV": -2.61, "lower_mark_eV": -5.3, "upper_mark_eV": -0.8}}, "shares_within_0.3_eV_of_the_valence_band_top_percent": {"O 2p": 55, "Ru 4d": 38, "Ba 5d": 4, "Sr 4d": 1, "the rest": 3}, "shares_within_0.3_eV_of_the_conduction_band_bottom_percent": {"Ru 4d": 61, "O 2p": 29, "Ba 5d": 5, "Sr 4d": 2, "the rest": 3}, "shares_of_the_highest_filled_state_percent": {"O 2p": 57, "Ru 4d": 38, "Ba 5d": 3, "the rest": 2}, "shares_of_the_lowest_empty_state_percent": {"Ru 4d": 65, "O 2p": 23, "Ba 5d": 7, "Sr 4d": 3, "the rest": 3}}, "structure": {"cell": {"a": 5.868, "c": 7.411}, "sites": [["Ba", "1a", 0, 0, 0], ["Ba", "2d", "1/3", "2/3", 0.3112], ["Sr", "1b", 0, 0, 0.5], ["Ru", "2d", "1/3", "2/3", 0.8428], ["O", "3e", 0.5, 0, 0], ["O", "6i", 0.1813, 0.8187, 0.6985]], "relaxed_in": "r²SCAN", "starting_structure": "a calculated one from the Alexandria database"}, "ground_state": {"method": "r²SCAN", "program": "our DFT code", "energy_above_hull_meV_per_atom": 0, "magnetic_order": "antiferromagnetic"}, "notes_on_the_results": {"notes": ["The highest energy at which Ba 5p holds most of the states is −10.93 eV, and the next band begins 4.75 eV above that.", "The remaining notes are on the crystal's structure and ground state.", "Without a U, the gap in r²SCAN of a compound with moments on an open d shell can be several times too narrow.", "The ground state leaves out spin–orbit coupling, which is strong on Ru, and can change or remove the moments, and with them the order and any gap."]}, "run_times": {"this_property": ["Our DFT code, r²SCAN single point with density of states, 2 runs (15 atoms, 100 k-points, 968-point k-mesh for the density of states, spin-polarised): 52 to 55 s each on 16 vCPUs (AMD EPYC).", "Of these, the runs added for the analysis of the shells (methods run: r²SCAN) used 15 vCPU-minutes.", "Of these, the runs added for the analysis of the band edges (methods run: r²SCAN) used 14 vCPU-minutes.", "A calculation may also rest on runs that weren't added for it."]}}